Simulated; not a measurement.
{"film": "amorphous TiSi₂O₆", "guest": "Pt", "charge": "0", "method": "Plane-wave PAW DFT in our DFT code, at Γ, in fixed periodic cells with one added atom of the guest. Many starts were proposed by a learned potential, and r²SCAN found every structure here, with a cutoff of 330 eV, coarse grids and a held total spin. Energies are single points at those structures, with a free spin and the program's search for lower electronic states, in r²SCAN, r²SCAN+rVV10 and PBEsol at 570 eV, and in HSE06 and DD-PBE0 at 510 eV. (The cutoffs are smooth, and the program's warnings quote their upper ends, 10% higher.) Another method may prefer another site, spin or path than r²SCAN's. DD-PBE0 is PBE0 with 1/ε∞ of exact exchange, here 0.37. A full shell with a wide gap was tested for a magnetic state only in r²SCAN. There is no spin–orbit coupling, and no thermal or zero-point term. A cell's highest filled and lowest empty Kohn–Sham levels are given where they lie at the guest, shifted for its images, which can put them outside the gap.", "cells": "The film is modelled by 5 periodic cells, with no surface, which were chosen from 8 for a low energy and a wide gap. They were quenched from the melt, with springs to keep hot anions from pairing: 3 by the learned potential NEP89, under 1 GPa, at a median of about 10 K/ps and 2 by the learned potential PET-MAD-S 1.6 at a median of about 300 K/ps. The learned potential PET-MAD-S 1.6 then annealed each briefly and kept whichever of 210 or more local disturbances lowered it, and r²SCAN+rVV10 relaxed it to zero stress. This record uses 2 of them.", "check_against_measurements": "This film and charge haven't been checked. In the method's main check, which it missed, singly charged ions' barriers in SiO₂ and As₂Se₃ were about a quarter too low. Six looser comparisons were from 56% too low to 31% too high, and four disputed or doubtful measurements were missed by factors of 2 to 9.", "known_errors": "Cells' barriers scatter by a median 21% of their mean. A missed chain leaves a barrier too high, and a missed site too low. Searched twice as hard from another seed, 11 barriers under 2.8 eV moved by a mean of 7% (37% at worst). Higher ones are usually too high: 11 moved by a mean of 12% (39% at worst), mostly downwards. The RPA, at r²SCAN's structures, differed from 113 full shells' barriers by a mean of 4%, and VASP's r²SCAN from 14 barriers by 1%. In cells four times as large, 9 barriers at charge +1 moved by a mean of 1.4%, and 3 other saddles weren't found again. Real films have rarer and deeper traps, and other defects, than a few small cells do.", "film_alone": {"atoms_in_a_cell": {"O": 72, "Si": 24, "Ti": 12}, "density_g_per_cm3": 2.47, "r²SCAN_permittivity_at_Γ_as_a_median_of_three_cells": {"static": 5.7, "optical": 2.7}, "gap_at_Γ_eV": {"r²SCAN": 3.78, "r²SCAN+rVV10": 3.78, "PBEsol": 3.38, "HSE06": 5.08, "DD-PBE0": 7.1}}, "definitions": "A cell's barrier is the highest top on the lowest chain of hops found that takes the guest from its lowest site to a site at least 10 Å away, and counts from the lowest site. The search, in r²SCAN, pulled the guest from the low sites in many directions, ran elastic bands between some of them, converged the saddles that mattered, and relaxed to both sides of each. The other methods were run only at the first site and r²SCAN's one or two highest tops, so they can miss their own highest. It's that atom's own barrier, with no field and no other defect. The charge is the whole cell's, and the barrier has no correction for its images. The film's strain energy is that of its atoms as they stand, with the guest taken away, over the untouched film. Its lasting change compares the last site with the first, each emptied and relaxed. Two of the film's atoms count as bonded up to 0.33 Å over their covalent radii's sum, unless both are Si, Ge, B or P and they share two or more N, O or C neighbours. A bond is listed as broken or made only if their distance also changes by over 0.5 Å, and a metal's contacts with metals, Si or Ge aren't listed.", "this_charge's_mean_energy_over_the_stablest_at_mid-gap_eV": {"r²SCAN": 0.0, "HSE06": 0.0}, "mean_barrier_eV": {"r²SCAN": 1.79, "r²SCAN+rVV10": 1.77, "PBEsol": 1.7, "HSE06": 1.83, "DD-PBE0": 1.91}, "methods_spread_percent_of_r²SCAN's": 12, "methods_agree_on_the_cells'_order": true, "rates": {"about": "log₁₀ of the rate a second of such a move, from each method's mean barrier, with an assumed prefactor of 10¹³ a second, no field, and the film and the charge unchanged. An error of 0.2 eV is 1.5 powers of ten at 400 °C.", "100 °C": {"r²SCAN": -11.2, "r²SCAN+rVV10": -10.9, "PBEsol": -10.0, "HSE06": -11.7, "DD-PBE0": -12.8, "r²SCAN's_slowest_and_fastest_cells": [-12.1, -10.3]}, "400 °C": {"r²SCAN": -0.4, "r²SCAN+rVV10": -0.3, "PBEsol": 0.3, "HSE06": -0.7, "DD-PBE0": -1.3, "r²SCAN's_slowest_and_fastest_cells": [-0.9, 0.1]}}, "by_cell": {"cell 1": {"search": "369 pulls and 22 bands met 147 sites and 28 converged saddles, in 9,850 force calls, of which the last 3,939 gained little or nothing.", "barrier_eV": {"r²SCAN": 1.73, "r²SCAN+rVV10": 1.71, "PBEsol": 1.53, "HSE06": 1.76, "DD-PBE0": 1.84}, "r²SCAN": {"lowest_site": {"film's_bonds_changed": "none", "neighbours_Å": "O 1.98, O 2.02, Ti 2.50", "guest's_Bader_charge_e": 0.14, "cell's_moment_μB": 0, "highest_filled_level": {"over_the_film's_valence_edge_eV": 1.19, "share_on_the_guest": 0.73}, "film's_strain_energy_eV": 1.12, "atoms_within_3.6_Å_of_the_guest_xyz": "O -0.24 1.34 -1.44; O -0.14 -1.55 1.28; Ti -2.11 0.91 -0.98; Ti 0.20 -2.53 -0.39; O -2.93 -0.16 0.25; O 1.97 -2.21 -0.42; O -2.08 -2.48 -0.74; Ti 0.77 1.70 -2.91; Si 0.21 -2.05 2.82; O -0.91 2.90 1.77; O -2.52 2.53 -0.29; O 0.03 -2.76 -2.29"}, "highest_top": {"distance_from_the_lowest_site_Å": 4.5, "film's_bonds_changed_since_then": {"broken": {"Ti–O": 1}}, "neighbours_Å": "O 2.03, O 2.23, Ti 2.40, O 2.45", "guest's_Bader_charge_e": 0.03, "cell's_moment_μB": 0, "highest_filled_level": {"over_the_film's_valence_edge_eV": 1.7, "share_on_the_guest": 0.62}, "film's_strain_energy_eV": 1.55, "atoms_within_3.6_Å_of_the_guest_xyz": "O -0.14 1.84 0.85; O -0.02 -0.46 -2.18; Ti -1.30 1.89 -0.72; O -0.62 -2.36 0.18; Ti -0.32 -2.19 -1.73; Ti 0.83 1.47 2.37; O 1.57 -2.50 -0.90; O -0.35 2.04 -2.37; O -2.80 0.92 -1.16; Ti 0.89 -2.92 0.95; O 2.55 1.18 1.85; O -3.17 -0.89 0.69; Si -3.26 -0.60 -0.87; Si 0.40 0.83 -3.32; O -2.43 -1.71 -1.78; O 0.20 0.22 3.51; O -1.73 -1.42 2.76; O 0.86 -2.18 2.70"}, "hops": [{"top_eV": 1.29, "neighbours_at_the_top_Å": "O 1.98, O 2.39, O 2.48, Ti 2.71", "next_site_eV": 0.42, "neighbours_there_Å": "O 1.97, O 2.06, Ti 2.61", "guest_moves_Å": 2.1, "film's_largest_move_Å": 0.4, "lesser_sites_passed": 1}, {"top_eV": 1.73, "neighbours_at_the_top_Å": "O 2.03, O 2.23, Ti 2.40, O 2.45", "next_site_eV": 0.83, "neighbours_there_Å": "O 1.99, O 2.04, Si 3.05", "guest_moves_Å": 3.0, "film's_largest_move_Å": 0.8, "lesser_sites_passed": 4}, {"top_eV": 1.54, "neighbours_at_the_top_Å": "O 2.00, O 2.34, O 2.40, Ti 2.41, O 2.48", "next_site_eV": 0.25, "neighbours_there_Å": "O 1.96, O 2.01", "guest_moves_Å": 3.9, "film's_largest_move_Å": 1.3, "lesser_sites_passed": 4}, {"top_eV": 1.58, "neighbours_at_the_top_Å": "O 2.19, O 2.29, O 2.32", "next_site_eV": 0.34, "neighbours_there_Å": "O 1.99, O 2.03", "guest_moves_Å": 4.0, "film's_largest_move_Å": 0.6, "lesser_sites_passed": 2}, {"top_eV": 1.11, "neighbours_at_the_top_Å": "O 1.97, O 2.49, O 2.53", "next_site_eV": 0.52, "neighbours_there_Å": "O 1.98, O 2.05", "guest_moves_Å": 1.2, "film's_largest_move_Å": 0.6}, {"top_eV": 1.16, "neighbours_at_the_top_Å": "O 2.09, O 2.28, O 2.35", "next_site_eV": 0.81, "neighbours_there_Å": "O 1.99, O 2.08, Ti 2.51, Ti 2.51", "guest_moves_Å": 0.9, "film's_largest_move_Å": 0.6}], "film's_bonds_changed_at_the_end": {"made": {"Ti–O": 1}}, "lasting_change_in_the_film_eV": -0.04}}, "cell 2": {"search": "326 pulls and 15 bands met 136 sites and 40 converged saddles, in 10,066 force calls, of which the last 4,077 gained little or nothing.", "barrier_eV": {"r²SCAN": 1.86, "r²SCAN+rVV10": 1.84, "PBEsol": 1.88, "HSE06": 1.9, "DD-PBE0": 1.99}, "r²SCAN": {"lowest_site": {"film's_bonds_changed": "none", "neighbours_Å": "O 1.97, O 1.98", "guest's_Bader_charge_e": 0.07, "cell's_moment_μB": 0, "highest_filled_level": {"over_the_film's_valence_edge_eV": 1.78, "share_on_the_guest": 0.75}, "film's_strain_energy_eV": 1.07, "atoms_within_3.6_Å_of_the_guest_xyz": "O -1.75 0.69 0.58; O 1.72 -0.81 -0.56; Ti -2.45 -0.80 -0.42; Ti 1.22 -0.33 -2.39; O -1.96 -2.48 -0.03; Si 2.21 -2.31 -0.15; Ti -1.87 1.17 2.35; O 0.03 -1.57 -2.95; O -2.43 -0.88 -2.23; O 0.68 1.23 -3.13; O 2.40 2.21 1.18; O 2.04 -2.52 1.42"}, "highest_top": {"distance_from_the_lowest_site_Å": 10.1, "film's_bonds_changed_since_then": "none", "neighbours_Å": "O 2.07, O 2.53, O 2.53, Ti 2.97", "guest's_Bader_charge_e": 0.04, "cell's_moment_μB": 0, "highest_filled_level": {"over_the_film's_valence_edge_eV": 2.72, "share_on_the_guest": 0.77}, "lowest_empty_level": {"over_the_film's_valence_edge_eV": 3.95, "share_on_the_guest": 0.02}, "film's_strain_energy_eV": 0.89, "atoms_within_3.6_Å_of_the_guest_xyz": "O -1.92 -0.65 0.42; O 2.08 0.08 -1.44; O 2.10 1.05 0.94; Si 2.81 -0.10 0.01; Ti 1.05 -2.75 -0.39; O -0.71 -2.76 -0.85; Si -2.01 -2.25 -0.05; O 2.48 -1.64 0.52; Ti 1.68 1.07 2.74; O 0.53 -2.91 1.70; Ti -3.11 0.53 1.31; O -0.02 1.32 3.34"}, "hops": [{"top_eV": 1.26, "neighbours_at_the_top_Å": "O 1.98", "next_site_eV": 0.74, "neighbours_there_Å": "O 1.99, O 2.09, Ti 2.52", "guest_moves_Å": 2.3, "film's_largest_move_Å": 0.9, "lesser_sites_passed": 1}, {"top_eV": 1.81, "neighbours_at_the_top_Å": "O 2.11, O 2.36, Ti 2.56, O 2.59", "next_site_eV": 0.67, "neighbours_there_Å": "O 2.03, O 2.04, Ti 2.44", "guest_moves_Å": 1.5, "film's_largest_move_Å": 1.1, "lesser_sites_passed": 1}, {"top_eV": 1.19, "neighbours_at_the_top_Å": "O 2.04, O 2.39, O 2.40, Ti 2.49", "next_site_eV": 0.76, "neighbours_there_Å": "O 2.04, O 2.09, Ti 2.56", "guest_moves_Å": 0.9, "film's_largest_move_Å": 0.7}, {"top_eV": 1.44, "neighbours_at_the_top_Å": "O 2.11, O 2.41, O 2.45, Ti 2.50", "next_site_eV": 0.81, "neighbours_there_Å": "O 2.06, O 2.09, Ti 2.84, Ti 2.88", "guest_moves_Å": 2.4, "film's_largest_move_Å": 0.8, "lesser_sites_passed": 1}, {"top_eV": 1.79, "neighbours_at_the_top_Å": "O 2.02, O 2.42, O 2.42, Ti 2.69", "next_site_eV": 0.92, "neighbours_there_Å": "O 2.03, O 2.05, Ti 2.41", "guest_moves_Å": 3.8, "film's_largest_move_Å": 0.5, "lesser_sites_passed": 2}, {"top_eV": 1.86, "neighbours_at_the_top_Å": "O 2.07, O 2.53, O 2.53, Ti 2.97", "next_site_eV": 0.75, "neighbours_there_Å": "O 2.04, O 2.05", "guest_moves_Å": 2.4, "film's_largest_move_Å": 0.5, "lesser_sites_passed": 1}], "film's_bonds_changed_at_the_end": "none", "lasting_change_in_the_film_eV": 0.0}}}, "run_times": ["further relaxations at one charge, in r²SCAN at the searches' cutoff, in our DFT code, 2 runs (109 atoms): 90 to 110 s each on one H100.", "a stretch of the search for hops, in r²SCAN at the searches' cutoff, in our DFT code, 2 runs (109 atoms): 1,218 to 1,275 s each on one H100.", "bands that could complete a lower chain, in r²SCAN at the searches' cutoff, in our DFT code, 2 runs (109 atoms): 41 to 62 s each on one H100.", "single points in r²SCAN, with the search for lower states, in our DFT code, 7 runs (108 to 109 atoms): 96 to 1,065 s each on 8 vCPUs (AMD EPYC 9755).", "single points in r²SCAN, then r²SCAN+rVV10, then PBEsol, with the search for lower states, in our DFT code, 6 runs (109 atoms): 235 to 818 s each on 8 vCPUs (AMD EPYC 9755).", "single points in HSE06, then DD-PBE0, with the search for lower states, in our DFT code, 6 runs (109 atoms): 35 to 65 s each on one H100.", "relaxations of the film with the guest taken out, in r²SCAN at the searches' cutoff, in our DFT code, 2 runs (108 atoms): 178 to 277 s each on 4 vCPUs (AMD EPYC 9755)."]}